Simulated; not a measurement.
{"property": "formation energy and charge levels of a defect in a 2D semiconductor or insulator", "host": "monolayer WSSe (Janus 2H)", "formula": "WSSe", "defect": "an adatom of W on the S face", "symbol": "W_ad", "series": ["Adatoms on the S face, in monolayer WSSe, with what is put in changing", "Monolayers with W as an adatom, with the host changing"], "method": "Plane-wave PAW DFT in our DFT code, on a free-standing monolayer that repeats only in its plane, with no symmetry and no vibrations. r²SCAN+rVV10 made 129 rough relaxations in a cell of 48 sites at one k-point, from different sites, remade bonds, random moves and net spins, and from the lowest neutral shapes among 120 relaxations in the learned potential PET-MAD and in another. r²SCAN+rVV10 relaxed the lowest few at each charge in the main cell of 108 sites at Γ, and HSE06, which has no dispersion here, relaxed the lowest few of those, and each charge's shape at the next. r²SCAN+rVV10 also tried HSE06's lowest. rev-vdW-DF2 relaxed only r²SCAN+rVV10's lowest, or failing that HSE06's. Each of these three functionals has its own lattice, which is held. Forces were brought under 0.025 eV/Å. The charges from −2 to +2 were tried. The screened hybrid is a single point on HSE06's structure. It is r²SCAN with a share of exact exchange that follows the sheet's calculated screening, from 7% at short range to 100% at long range. Spin–orbit coupling is only in the values that name it, which are single points with any moment along the normal. Each listed charge's lowest state in the main cell was tested by our DFT code's search for lower electronic states. A charged cell is corrected to a lone defect by our own form of the dielectric-slab correction (after Komsa and others, Phys. Rev. X 4, 031044), with r²SCAN+rVV10's static polarisabilities and the far atoms' potentials. The large cell has 243 sites.", "lab_check_and_known_error": "This kind missed its lab check for levels, sites and ionisation energies, and passed it for the type of doping. The levels were measured by tunnelling in Mo and W dichalcogenides on substrates, while these sheets are free, and are themselves uncertain by 0.1 to 0.35 eV. With spin–orbit shifts added, HSE06's one-electron levels missed 21 measured depths by 0.30 eV on average (14% of the gap, against a mark of 10%), mostly by being shallower, and ordered 87% of clearly different pairs rightly. Its charge transition levels missed 12 by 0.29 eV (15%), the screened hybrid's by 0.27 (14%), and both ordered only 55% rightly. HSE06 had the measured type of doping in 24 of 26 cases, and the site, shape or spin in 10 of 14, some of them measured on thicker crystals, and two hosts' ionisation energies missed by 3% on average. Before doubtful measurements were set aside those were 25 of 29, 10 of 15 and, for three hosts, 6%. No formation energy was checked against a measurement. In r²SCAN+rVV10, and mostly in Mo and W dichalcogenides, a cell about twice as large moved formation energies and levels by 0.02 eV on average (under 1% of the mean energy or gap), though a shallow carrier's can move by 0.2. In that functional VASP repeated 49 formation energies to 0.02 eV on average (0.7% of their mean size), and 99 levels to under 0.01 eV (0.3% of the gap). In 59 cases from across this kind, a search with three times the starts found an HSE06 state that was over 0.1 eV lower (4% of a typical gap) at 10 of 195 charges, by up to 0.85 eV, though at none in a Mo or W dichalcogenide.", "definitions": "A defect counts as named while its guests stay near their sites and no other atom leaves its own by most of a bond. Other defects of the same atoms, such as swaps, weren't searched in full. Charge transition levels are thermodynamic, between the lowest shapes and spins found at each charge, and include the weakly screened energy of charging a sheet in vacuum. Of the band gaps, only the screened hybrid's and G₀W₀'s have that energy too, so a level just beyond another method's edge (a negative depth) can be inside a free sheet's gap. The screened hybrid's depths can be a few tenths of an eV too large, as its gap is mostly wider than G₀W₀'s and lacks spin–orbit coupling. A substrate or a dielectric would narrow the gap, and make donors and acceptors shallower. A carrier spreads over the cell if its mean weight on the outer half of the atoms is over 60% of that on all. A charge that is only such a carrier isn't counted, and a method that doesn't hold a charge has no value for its levels. A defect that is positive at mid-gap acts as a donor, and one that is negative as an acceptor, while a neutral one may still be a deep trap. There two charges are given where a level lies within 0.1 eV, and a neutral defect's spread carrier counts as given up. The screening length is 2π times the in-plane polarisability. One-electron levels are Kohn–Sham eigenvalues above that method's valence band, aligned by the far atoms with no charge correction. They're among the ten bands on either side of the last filled one, less those that spread over the cell. Without spin or spin–orbit coupling each holds two electrons. HSE06's solid reservoirs have r²SCAN+rVV10's cells, which are scaled to its own minimum unless they hold layers, chains or molecules. In a limit that is rich in one of the host's elements, the monolayer sets the other's, and no further compound is considered. A method in which the monolayer is unstable against its elements has no such limits. Heights count from the bent sheet, and nearest atoms are in Å from the defect's middle, with z along the normal. Moments are Hirshfeld's. A small v is a vacancy.", "notes": ["In HSE06 and r²SCAN+rVV10 neutral W_ad is metastable, since the same atoms are lower as another defect, which is described at the end. No barrier between them was calculated, and no other neutral value is of that form.", "At the charge +2 the atoms ended as another defect than HSE06's, or didn't settle, in r²SCAN+rVV10, rev-vdW-DF2, r²SCAN+rVV10 with spin–orbit coupling and r²SCAN+rVV10 in the large cell, so those values are left out."], "host_values": {"vacuum": "Energies count from the mean of the two faces' vacuum levels. In HSE06 that of the S face, at positive z, lies 0.74 eV above the Se face's.", "lattice_constants_Å": {"HSE06": [3.222], "r²SCAN+rVV10": [3.234], "rev-vdW-DF2": [3.238]}, "bonds_in_HSE06_Å": {"W–S": [2.41], "W–Se": [2.52]}, "band_gap_eV": {"HSE06": 2.24, "screened hybrid": 2.76, "r²SCAN+rVV10": 1.85, "rev-vdW-DF2": 1.74, "r²SCAN+rVV10 with spin–orbit coupling": 1.58, "G₀W₀ from r²SCAN, on HSE06's structure": 2.54}, "valence_band_from_the_vacuum_eV": {"HSE06": -5.82, "screened hybrid": -6.12, "r²SCAN+rVV10": -5.67, "rev-vdW-DF2": -5.64, "r²SCAN+rVV10 with spin–orbit coupling": -5.43}, "static_screening_length_in_r²SCAN+rVV10_Å": 41.2, "formation_energy_eV_per_formula_unit": {"HSE06": -2.31, "r²SCAN+rVV10": -2.05, "rev-vdW-DF2": -1.95}}, "formation_energy_when_neutral_eV": {"caution": "Some of these results are doubtful; see the notes after them.", "from bcc W": {"HSE06": 6.22, "r²SCAN+rVV10": 6.15, "rev-vdW-DF2": 5.81, "r²SCAN+rVV10 in the large cell": 6.13}, "notes_on_the_results": {"caution": ["At the charge 0 the same atoms were 1.8 eV lower as another defect, in HSE06, which isn't counted."]}}, "energy_released_as_the_free_neutral_atom_joins_the_sheet_eV": {"HSE06": 1.44, "r²SCAN+rVV10": 2.2, "rev-vdW-DF2": 2.93, "r²SCAN+rVV10 in the large cell": 2.23}, "charge_with_the_Fermi_level_at_mid_gap": {"HSE06": "0", "screened hybrid": "0", "r²SCAN+rVV10": "0", "rev-vdW-DF2": "0"}, "charges_stable_within_the_gap": {"HSE06": [1, 0, -1], "screened hybrid": [1, 0, -1]}, "charge_transition_levels": [{"transition": "(+2/+1)", "caution": "Some of these results are doubtful; see the notes after them.", "from_the_vacuum_eV": {"HSE06": -6.28, "screened hybrid": -6.27}, "above_the_valence_band_eV": {"HSE06": -0.46, "screened hybrid": -0.15}, "below_the_conduction_band_eV": {"HSE06": 2.7, "screened hybrid": 2.92}, "notes_on_the_results": {"caution": ["At the charge +2 the same atoms were 1.5 eV lower as another defect, in HSE06, which isn't counted. At the charge +1 the same atoms were 1.6 eV lower as another defect, in HSE06, which isn't counted."]}}, {"transition": "(+1/0)", "caution": "Some of these results are doubtful; see the notes after them.", "from_the_vacuum_eV": {"HSE06": -5.2, "screened hybrid": -5.21, "r²SCAN+rVV10": -5.23, "rev-vdW-DF2": -5.31, "r²SCAN+rVV10 with spin–orbit coupling": -5.24, "r²SCAN+rVV10 in the large cell": -5.24}, "above_the_valence_band_eV": {"HSE06": 0.62, "screened hybrid": 0.91, "r²SCAN+rVV10": 0.43, "rev-vdW-DF2": 0.33, "r²SCAN+rVV10 with spin–orbit coupling": 0.19, "r²SCAN+rVV10 in the large cell": 0.43}, "below_the_conduction_band_eV": {"HSE06": 1.62, "screened hybrid": 1.86, "r²SCAN+rVV10": 1.42, "rev-vdW-DF2": 1.42, "r²SCAN+rVV10 with spin–orbit coupling": 1.39, "r²SCAN+rVV10 in the large cell": 1.42}, "notes_on_the_results": {"caution": ["At the charge +1 the same atoms were 1.6 eV lower as another defect, in HSE06, which isn't counted. At the charge 0 the same atoms were 1.8 eV lower as another defect, in HSE06, which isn't counted."]}}, {"transition": "(0/-1)", "caution": "Some of these results are doubtful; see the notes after them.", "from_the_vacuum_eV": {"HSE06": -3.96, "screened hybrid": -4.0, "r²SCAN+rVV10": -4.03, "rev-vdW-DF2": -4.09, "r²SCAN+rVV10 with spin–orbit coupling": -4.02, "r²SCAN+rVV10 in the large cell": -4.02}, "above_the_valence_band_eV": {"HSE06": 1.86, "screened hybrid": 2.12, "r²SCAN+rVV10": 1.63, "rev-vdW-DF2": 1.55, "r²SCAN+rVV10 with spin–orbit coupling": 1.41, "r²SCAN+rVV10 in the large cell": 1.65}, "below_the_conduction_band_eV": {"HSE06": 0.38, "screened hybrid": 0.65, "r²SCAN+rVV10": 0.22, "rev-vdW-DF2": 0.19, "r²SCAN+rVV10 with spin–orbit coupling": 0.17, "r²SCAN+rVV10 in the large cell": 0.2}, "notes_on_the_results": {"caution": ["At the charge 0 the same atoms were 1.8 eV lower as another defect, in HSE06, which isn't counted."]}}, {"transition": "(-1/-2)", "caution": "Some of these results are doubtful; see the notes after them.", "from_the_vacuum_eV": {"HSE06": -3.29, "screened hybrid": -3.28, "r²SCAN+rVV10": -3.31, "rev-vdW-DF2": -3.39, "r²SCAN+rVV10 with spin–orbit coupling": -3.3, "r²SCAN+rVV10 in the large cell": -3.35}, "above_the_valence_band_eV": {"HSE06": 2.53, "screened hybrid": 2.84, "r²SCAN+rVV10": 2.35, "rev-vdW-DF2": 2.25, "r²SCAN+rVV10 with spin–orbit coupling": 2.13, "r²SCAN+rVV10 in the large cell": 2.32}, "below_the_conduction_band_eV": {"HSE06": -0.29, "screened hybrid": -0.07, "r²SCAN+rVV10": -0.5, "rev-vdW-DF2": -0.5, "r²SCAN+rVV10 with spin–orbit coupling": -0.55, "r²SCAN+rVV10 in the large cell": -0.47}, "notes_on_the_results": {"caution": ["At the charge -2 the same atoms were 1.7 eV lower as another defect, in r²SCAN+rVV10's rough search, which isn't counted."]}}], "agreement_of_the_methods": "HSE06, r²SCAN+rVV10 and rev-vdW-DF2 agree on the sign of the formation energy from the elements, and span 0.41 eV, or 7% of the largest. HSE06, screened hybrid, r²SCAN+rVV10 and rev-vdW-DF2 agree on its charge at mid-gap. From the vacuum, the 2 functionals' (+2/+1) levels span 0.01 eV, or 0% of HSE06's gap. From the vacuum, the 4 functionals' (+1/0) levels span 0.11 eV, or 5% of HSE06's gap. From the vacuum, the 4 functionals' (0/-1) levels span 0.13 eV, or 6% of HSE06's gap. From the vacuum, the 4 functionals' (-1/-2) levels span 0.11 eV, or 5% of HSE06's gap.", "states": [{"charge": 2, "method": "HSE06", "net_spin_μB": 0, "structure": "One W lies 0.22 Å beyond the sheet's outer plane of atoms, in a hollow, with 4 S at 2.28 (×2), 2.50 and 2.66 Å and 5 W at 2.37, 2.89 (×2) and 3.86 (×2) Å. Of the host's atoms, these have drawn apart: S–W from 2.41 to 3.46 Å (×2).", "Bader_charges_e": ["W +1.00"], "one_electron_levels_in_the_gap_eV": {"HSE06": ["0.95: empty, 61% on W, 25% on S, 14% on Se", "1.40: empty, 68% on W, 21% on S, 10% on Se", "1.45: empty, 70% on W, 16% on S, 13% on Se", "2.01: empty, 63% on W, 19% on S, 18% on Se", "2.12: empty, 66% on W, 18% on Se, 16% on S", "2.20: empty, 62% on W, 19% on Se, 18% on S"]}, "charge_correction_eV": 3.12, "nearest_atoms": ["W 0.00 0.00 1.84", "S 2.26 0.02 2.13", "S -2.26 0.02 2.13", "W 0.00 1.05 -0.28", "S 0.00 -2.50 1.83", "S 0.00 2.64 1.52", "W 1.74 -1.67 0.25", "W -1.74 -1.67 0.25", "W 3.30 1.03 0.12", "W -3.30 1.03 0.12"]}, {"charge": 1, "method": "HSE06", "net_spin_μB": 1, "structure": "One W lies 0.16 Å beyond the sheet's outer plane of atoms, in a hollow, with 4 S at 2.30 (×2), 2.55 and 2.59 Å and 5 W at 2.35, 2.92 (×2) and 3.83 (×2) Å. Of the host's atoms, these have drawn apart: S–W from 2.41 to 3.51 Å (×2). The sheet bends by 0.1 Å across the cell.", "largest_moments_μB": ["W 0.48", "W 0.12", "W 0.12"], "Bader_charges_e": ["W +0.93"], "one_electron_levels_in_the_gap_eV": {"HSE06": ["0.29: up, filled, 61% on W, 25% on S, 14% on Se", "1.59: up, empty, 69% on W, 17% on S, 15% on Se", "1.76: up, empty, 67% on W, 21% on S, 12% on Se", "2.12: up, empty, 68% on W, 16% on S, 16% on Se", "1.33: down, empty, 65% on W, 20% on S, 15% on Se", "1.70: down, empty, 67% on W, 16% on S, 16% on Se", "1.89: down, empty, 67% on W, 21% on S, 12% on Se", "2.13: down, empty, 69% on W, 15% on S, 15% on Se"], "r²SCAN+rVV10 with spin–orbit coupling": ["0.16: filled", "0.64: empty", "0.97: empty", "1.06: empty", "1.19: empty", "1.27: empty", "1.44 (×2): empty"]}, "charge_correction_eV": 0.8, "nearest_atoms": ["W 0.00 0.00 1.79", "S 2.28 -0.11 2.09", "S -2.28 -0.11 2.09", "W 0.00 1.01 -0.33", "S 0.00 -2.55 1.84", "S 0.00 2.57 1.50", "W 1.79 -1.75 0.30", "W -1.79 -1.75 0.30", "W 3.32 0.96 0.13", "W -3.32 0.96 0.13", "Se 1.77 -0.04 -1.62", "Se -1.77 -0.04 -1.62"], "next_states_found": [{"higher_by_eV": {"HSE06": 0.06}, "net_spin_μB": 5, "structure": "One W lies 1.38 Å beyond the sheet's outer plane of atoms, in line with a site of W along the normal, with 3 S at 2.38 Å and 1 W at 2.87 Å."}]}, {"charge": 0, "method": "HSE06", "net_spin_μB": 0, "structure": "One W lies 0.05 Å beyond the sheet's outer plane of atoms, in a hollow, with 4 S at 2.31 (×2), 2.53 and 2.61 Å and 5 W at 2.33, 2.87 (×2) and 3.80 (×2) Å. Of the host's atoms, these have drawn apart: S–W from 2.41 to 3.55 Å (×2). The sheet bends by 0.2 Å across the cell.", "Bader_charges_e": ["W +0.86"], "one_electron_levels_in_the_gap_eV": {"HSE06": ["0.06: filled, 65% on W, 21% on Se, 13% on S", "0.62: filled, 65% on W, 21% on S, 15% on Se", "1.77: empty, 66% on W, 17% on S, 17% on Se", "2.11: empty, 66% on W, 20% on S, 15% on Se"], "r²SCAN+rVV10 with spin–orbit coupling": ["0.43 (×2): filled", "1.15 (×2): empty", "1.46 (×2): empty"]}, "nearest_atoms": ["W 0.00 0.00 1.68", "S 2.28 -0.10 2.07", "S -2.28 -0.10 2.07", "W 0.00 1.10 -0.37", "S 0.00 -2.53 1.84", "S 0.00 2.60 1.47", "W 1.84 -1.74 0.34", "W -1.84 -1.75 0.34", "Se 1.78 -0.02 -1.60", "Se -1.78 -0.02 -1.60", "W 3.33 0.99 0.13", "W -3.33 0.99 0.13"], "next_states_found": [{"higher_by_eV": {"HSE06": 0.33}, "net_spin_μB": 2, "structure": "One W lies 0.15 Å beyond the sheet's outer plane of atoms, in a hollow, with 4 S at 2.29 (×2), 2.54 and 2.72 Å and 5 W at 2.32, 3.01 (×2) and 3.78 (×2) Å. Of the host's atoms, these have drawn apart: S–W from 2.41 to 3.54 Å (×2). The sheet bends by 0.1 Å across the cell."}]}, {"charge": -1, "method": "HSE06", "net_spin_μB": 1, "structure": "One W lies 1.57 Å from the sheet's middle plane, in a hollow, with 4 S at 2.31 (×2), 2.56 and 2.76 Å and 5 W at 2.31, 2.84 (×2) and 3.76 (×2) Å. Of the host's atoms, these have drawn apart: S–W from 2.41 to 3.57 Å (×2). The sheet bends by 0.2 Å across the cell.", "largest_moments_μB": ["W 0.17", "W 0.16", "W 0.15", "W 0.15"], "Bader_charges_e": ["W +0.85"], "one_electron_levels_in_the_gap_eV": {"HSE06": ["0.13: up, filled, 59% on W, 30% on Se, 11% on S", "0.20: up, filled, 70% on W, 18% on Se, 12% on S", "0.63: up, filled, 64% on W, 20% on S, 16% on Se", "1.16: up, filled, 65% on W, 19% on S, 16% on Se", "2.21: up, empty, 67% on W, 18% on S, 15% on Se", "0.23 (×2): down, filled, 64% on W, 25% on Se, 11% on S", "0.72: down, filled, 64% on W, 21% on S, 15% on Se", "1.82: down, empty, 65% on W, 18% on S, 17% on Se"], "r²SCAN+rVV10 with spin–orbit coupling": ["0.04: filled", "0.13 (×2): filled", "0.44: filled", "0.53: filled", "0.93: filled", "1.21: empty", "1.56: empty"]}, "charge_correction_eV": 0.75, "nearest_atoms": ["W 0.00 0.00 1.60", "W 0.00 1.26 -0.33", "S 2.26 -0.09 2.09", "S -2.26 -0.09 2.09", "S 0.00 -2.55 1.83", "S 0.00 2.76 1.49", "W 1.85 -1.76 0.36", "W -1.85 -1.76 0.36", "Se 1.74 0.01 -1.54", "Se -1.74 0.01 -1.54", "W 3.31 1.02 0.15", "W -3.31 1.02 0.15", "Se 0.00 -2.54 -1.28"]}, {"charge": -2, "method": "HSE06", "net_spin_μB": 0, "structure": "One W lies 1.44 Å from the sheet's middle plane, in a hollow, with 5 W at 2.28, 2.78 (×2) and 3.70 (×2) Å and 4 S at 2.31 (×2), 2.60 and 3.07 Å. Of the host's atoms, these have drawn apart: S–W from 2.41 to 3.58 Å (×2). The sheet bends by 0.2 Å across the cell.", "Bader_charges_e": ["W +0.85"], "one_electron_levels_in_the_gap_eV": {"HSE06": ["0.11: filled, 70% on W, 17% on Se, 13% on S", "0.45 (×2): filled, 63% on W, 26% on Se, 11% on S", "0.70: filled, 63% on W, 19% on S, 18% on Se", "1.03: filled, 65% on W, 20% on S, 15% on Se"], "r²SCAN+rVV10 with spin–orbit coupling": ["0.25 (×2): filled", "0.32 (×2): filled", "0.51 (×2): filled", "0.87 (×2): filled"]}, "charge_correction_eV": 3.06, "nearest_atoms": ["W 0.00 0.00 1.53", "W 0.00 1.48 -0.20", "S 2.23 -0.05 2.15", "S -2.23 -0.05 2.15", "S 0.00 -2.58 1.85", "W 1.84 -1.75 0.40", "W -1.84 -1.75 0.40", "S 0.00 3.07 1.54", "Se -1.67 0.10 -1.41", "Se 1.67 0.10 -1.41", "W -3.28 1.09 0.22", "W 3.28 1.09 0.22", "Se 0.00 -2.49 -1.26"], "next_states_found": [{"higher_by_eV": {"HSE06": 0.58}, "net_spin_μB": 2, "structure": "One W lies 0.00 Å beyond the sheet's outer plane of atoms, in a hollow, with 4 S at 2.30 (×2), 2.54 and 2.86 Å and 5 W at 2.33, 2.88 (×2) and 3.75 (×2) Å. Of the host's atoms, these have drawn apart: S–W from 2.41 to 3.57 Å (×2). The sheet bends by 0.2 Å across the cell."}]}], "lowest_neutral_shapes_of_the_search": [{"method": "r²SCAN+rVV10, roughly, in the small cell", "above_the_lowest_eV": 0.0, "net_spin_μB": 0, "structure": "One W lies 0.04 Å beyond the sheet's outer plane of atoms, in a hollow, with 4 S at 2.30 (×2), 2.56 and 2.60 Å and 5 W at 2.34, 2.87 (×2) and 3.78 (×2) Å. Of the host's atoms, these have drawn apart: S–W from 2.41 to 3.57 Å (×2)."}, {"method": "r²SCAN+rVV10, roughly, in the small cell", "above_the_lowest_eV": 0.6, "net_spin_μB": 6, "structure": "One W lies 1.48 Å beyond the sheet's outer plane of atoms, in line with a site of W along the normal, with 3 S at 2.41 Å and 1 W at 2.99 Å."}, {"method": "r²SCAN+rVV10, roughly, in the small cell", "above_the_lowest_eV": 0.63, "net_spin_μB": 4, "structure": "One W lies 1.07 Å beyond the sheet's outer plane of atoms, in line with a site of W along the normal, with 3 S at 2.23 and 2.38 (×2) Å and 1 W at 2.69 Å. Of the host's atoms, these have drawn apart: S–W from 2.41 to 3.25 Å."}, {"method": "r²SCAN+rVV10, roughly, in the small cell", "above_the_lowest_eV": 0.95, "net_spin_μB": 6, "structure": "One W lies 1.69 Å beyond the sheet's outer plane of atoms, in a hollow, with 3 S at 2.50 (×2) and 2.52 Å and 3 W at 3.71 Å."}], "the_same_neutral_atoms_as_another_defect": {"lower_by_eV": {"HSE06": 1.83, "r²SCAN+rVV10": 1.79}, "method": "HSE06", "net_spin_μB": 0, "structure": "One S lies 2.13 Å outwards and 0.35 Å sideways from a site of S, with 1 W at 2.13 Å. From it, that site's other neighbours are 3 W at 3.84 and 4.33 (×2) Å. One W lies 0.32 Å outwards and 0.77 Å sideways from a site of S, with 3 S at 2.13 and 2.50 (×2) Å and 4 W at 2.60 (×2), 3.05 and 3.45 Å."}, "run_times": ["r²SCAN+rVV10 single point in our DFT code (48 atoms): 16 s on 4 vCPUs (AMD EPYC).", "r²SCAN+rVV10 rough relaxations of the search, up to eight in turn, in our DFT code, 22 runs (49 atoms): 93 to 4,116 s each on 4 vCPUs (AMD EPYC, Intel Xeon).", "relaxations with a learned potential, and not DFT (49 atoms): 12 s on one shared H100.", "relaxations with the learned potential PET-MAD, and not DFT (49 atoms): 193 s on 16 vCPUs (AMD EPYC).", "r²SCAN+rVV10 single point in our DFT code, 7 runs (108 to 109 atoms): 33 to 153 s each on 16 vCPUs (AMD EPYC, AMD EPYC 9755, Intel Xeon).", "r²SCAN+rVV10 relaxation in our DFT code, 14 runs (109 atoms): 70 to 323 s each on 16 vCPUs (AMD EPYC, AMD EPYC 9755, Intel Xeon).", "HSE06 single point in our DFT code (108 atoms): 14 s on one H200.", "HSE06 relaxation in our DFT code (109 atoms): 12 s on one H200.", "HSE06 relaxation in our DFT code, 12 runs (109 atoms): 166 to 1,496 s each on 16 vCPUs (AMD EPYC, AMD EPYC 9755, Intel Xeon).", "r²SCAN+rVV10 search for a lower electronic state in our DFT code, 6 runs (109 atoms): 301 to 836 s each on 16 vCPUs (AMD EPYC, AMD EPYC 9755, Intel Xeon).", "HSE06 search for a lower electronic state in our DFT code (109 atoms): 48 s on one H200.", "HSE06 search for a lower electronic state in our DFT code, 2 runs (109 atoms): 602 to 1,320 s each on 32 vCPUs (AMD EPYC 9755, Intel Xeon).", "screened hybrid single point in our DFT code (108 atoms): 34 s on one H200.", "screened hybrid single point with a search for a lower electronic state in our DFT code, 5 runs (109 atoms): 1,029 to 4,885 s each on 32 vCPUs (AMD EPYC 9755, Intel Xeon).", "rev-vdW-DF2 single point in our DFT code (108 atoms): 26 s on 16 vCPUs (AMD EPYC).", "rev-vdW-DF2 relaxation with a search for a lower electronic state in our DFT code, 5 runs (109 atoms): 110 to 455 s each on 16 vCPUs (AMD EPYC, AMD EPYC 9755, Intel Xeon).", "r²SCAN+rVV10 spin–orbit single point in our DFT code (108 atoms): 15 s on one H200.", "r²SCAN+rVV10 spin–orbit single point with a search for a lower electronic state in our DFT code, 4 runs (109 atoms): 205 to 591 s each on 32 vCPUs (AMD EPYC 9755, Intel Xeon).", "r²SCAN+rVV10 single point in our DFT code (243 atoms): 15 s on one H200.", "r²SCAN+rVV10 relaxation in our DFT code, 4 runs (244 atoms): 213 to 879 s each on 32 vCPUs (AMD EPYC 9755, Intel Xeon).", "HSE06 search for a lower electronic state in our DFT code, 4 runs (109 atoms): 1,441 to 4,643 s each on 16 vCPUs (AMD EPYC 9755, Intel Xeon 6975P-C).", "r²SCAN+rVV10 spin–orbit single point with a search for a lower electronic state in our DFT code (109 atoms): 37 s on one H100.", "r²SCAN+rVV10 relaxation in our DFT code (244 atoms): 43 s on one H100."]}